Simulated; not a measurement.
{"step": "Ir(hfac)(CO)2* → Ir(CF3C(O)CC(CF3)O)(CO)2* + H*", "covered_by": "H*, 10 in the cell, or 5.5 a nm²", "abbreviations": {"hfac": "hexafluoroacetylacetonate, C5HO2F6"}, "face": "Ir(211)", "about": "Part of a network of reactions for the thermal atomic layer deposition of Ir on itself. The slab was cut from the crystal at rev-vdW-DF2's lattice (a = 3.859 Å), and is 8.5 Å thick, with its lowest 50% of atoms held. It has (111) terraces three atoms wide, between (100) steps. In rev-vdW-DF2's tests of this slab with Cl, CO and an adatom, a finer k-mesh than the energies' moved an energy of adsorption by up to 0.008 eV (0.4%), a wider cell (where the site was the same) by 0.009 eV (0.5%), and more held layers by 0.02 eV (1.2%), where the percentages are of those energies' mean size.", "method": "Plane-wave PAW DFT in our DFT code. rev-vdW-DF2 made the structures and vibrations, from starts that learned potentials proposed, and r²SCAN+rVV10, optB88-vdW and RPBE are single points on those structures. optB88-vdW is close kin to rev-vdW-DF2, so their agreement shows little. RPBE has no dispersion, so it binds large fragments too weakly, to the slab and to each other. A star marks what is adsorbed. Energies are electronic, with no zero-point energy unless they say so. PET-MAD ran with D3 dispersion. The slab is Ir120, with its lowest 60 atoms held, in a cell of 1.82 nm² by 25 Å, with a dipole correction. Its k-mesh is 2×2 shifted for structures and 2×2 shifted for energies, which are extrapolated from a Gaussian smearing of 0.2 eV. Each energy had a search for lower electronic states. rev-vdW-DF2's also tested for a magnet, and the other methods have spin only where it found one. In a bond or a structure the slab's atoms are marked (s) and the layer's (l), and z is from the slab's highest atom under the layer alone. Atoms count as bonded within 1.22 times the sum of their covalent radii plus 0.1 Å, and hollows of different stacking aren't told apart. Wavenumbers are with the slab held still, so by the reduced mass the stretch of a bond to one of its atoms is too low, by up to about half where that atom is much the lighter. The layer is held still too, so the stretch of a heavy atom's bond to one of its light atoms can be several times too low. The layer's copies are spectators, and whatever the equation names is added to them. Every structure has that same count, which stay whole on the slab but are arranged anew, and its energy is taken against the layer alone, as its own search arranged it, which needn't be the lowest way. What is added can squeeze the spectators into the rest of a small cell, which can cost more than on a wide face at this coverage. Only a metal atom that is added, bare or in a complex, may bond to spectators, and not if one of its ligands is their like. Any other bond to one counts as another species, and so as another step. Whether such a layer would form, or last at a process's temperature, isn't tested here. Each reactant and product is at its lowest found, in a cell of its own with the whole layer. But Ir(hfac)(CO)2* was sought by landing the free molecule, so a lower form may lie behind a barrier. A path may pass through such a form, and the values still count from the given one.", "the_layer_alone_in_rev-vdW-DF2": {"copies_by_their_bonds": {"H to 2 Ir": 10}}, "search": "The learned potential PET-MAD began 18 scans and 40 guesses with the bonds half made, tried tops in 112 further arrangements of the spectators, and refined the lowest. DFT tried 3 of its lowest paths, and a lower one may exist. Moves between sites, of the spectators too, are taken to be faster than the step.", "known_errors": ["Against 15 barriers of small molecules on Ru, Rh, Ir and NiAl, derived from measurements (three are those of functionals that match molecular beams, one of them RPBE), the mean absolute error was 0.41 eV (46% of the mean size) in rev-vdW-DF2, 0.50 (55%) in r²SCAN+rVV10, 0.35 (39%) in optB88-vdW and 0.16 (18%) in RPBE. On average rev-vdW-DF2 put the 7 from the gas 0.56 eV (77%) too low, the 5 splittings on the surface 0.29 eV (31%) too low and the 3 recombinations 0.28 eV (22%) too high. In rev-vdW-DF2, 29 differences between them of over 0.2 eV (0.87 on average) were 58% off, and 86% had the right sign. So rev-vdW-DF2 missed our pass mark (0.2 eV and 25%, with differences under 50% off and 85% right in sign). RPBE met it. Trends between faces are barely tested. No measured case had a halogen, a precursor or a large ligand, or was on Mo or a silicide.", "In all 26 whole reactions that were checked against tabulated enthalpies (of metal halides, carbonyls and RuO₄), all four methods put the way from the gaseous precursor to the film too far uphill, by a mean 1.6 to 1.9 eV a molecule (47% to 57% of the mean size). Their spread doesn't show this error, and how it's shared among the steps is unknown.", "That check is of clean faces. Among spectators only two values were checked, water's binding among O on Ru and CO's barrier to burning among O on Rh (with 0.44 of a layer, against the measured 0.5), and the mean absolute error was 0.18 eV (20% of the mean size) in rev-vdW-DF2, 0.33 (37%) in r²SCAN+rVV10, 0.18 (21%) in optB88-vdW and 0.27 (30%) in RPBE. These are too few for a pass.", "A lower arrangement may exist. A fragment that is no step's reactant has seldom had such a start.", "Of 161 random states and tops on covered faces, a search twice as long from another seed found one lower by over 0.1 eV for 29 (18%), by 1.12 eV at most, and only a higher one for 25. It found one for 1 of the 2 that had none.", "In 14 random cases with no spin in the narrower cells, VASP's r²SCAN+rVV10 gave the saddles' heights over their two ends within 0.008 eV of this program's on average (1.0% of their mean size), and 0.04 eV at worst."], "outcome": "The top is a saddle that was converged on DFT's forces, with a negative curvature along its mode. DFT relaxations from its two sides gave the structures before and after it. Those could stop at 0.05 eV/Å, so either may be a shelf and no true minimum.", "top_above_the_reactants_eV": {"covered": {"rev-vdW-DF2": 1.32, "r²SCAN+rVV10": 1.36, "optB88-vdW": 1.39, "RPBE": 1.49, "range": "0.17 eV, 12% of their mean size (0.07 eV without RPBE)"}, "clean": {"rev-vdW-DF2": 1.58, "r²SCAN+rVV10": 1.57, "optB88-vdW": 1.64, "RPBE": 1.69}}, "top_above_the_free_molecule_eV": {"covered": {"rev-vdW-DF2": -1.58, "r²SCAN+rVV10": -2.36, "optB88-vdW": -1.4, "RPBE": 1.29, "range": "3.65 eV, 220% of their mean size (0.96 eV without RPBE)", "signs": "differ, but only by RPBE's"}, "clean": {"rev-vdW-DF2": -2.62, "r²SCAN+rVV10": -3.44, "optB88-vdW": -2.48, "RPBE": 0.05}}, "rise_of_the_top_from_the_clean_face_eV": {"rev-vdW-DF2": 1.05, "r²SCAN+rVV10": 1.09, "optB88-vdW": 1.08, "RPBE": 1.24, "range": "0.19 eV, 17% of their mean size (0.04 eV without RPBE)", "signs": "agree"}, "entrance": "PET-MAD pressed the molecule through the layer onto the slab and lifted it off in several ways, and DFT relaxed only the highest point of the lowest one or two, with the height of its centre held and springs that keep its bonds from stretching far, which can raise it. A point whose layer then moved by over 0.8 Å is passed over, so the easiest way in may be lower. It lay 3.4 Å from the slab, and at -0.43 eV against the free molecule in rev-vdW-DF2. So no clear barrier over the gas was seen, but the potential may hide one further in.", "rates": {"about": "By transition-state theory, at kT/h over the highest in free energy of the top and the two sides, with no tunnelling, diffusion or count of equivalent paths. Where two fragments meet, a constant is per site, and is to be multiplied by both coverages. The adsorbate's atoms vibrate harmonically on a rigid slab, with imaginary modes and those under 50 cm⁻¹ raised to that, which understates the entropy of what is loosely bound. They leave out the layer's own vibrations and the entropy of its arrangements. The products apart have no energy here, so no rise to them is counted.", "°C": [200, 300, 400], "forward": {"rev-vdW-DF2_zero_point_change_to_the_top_eV": -0.16, "rev-vdW-DF2_prefactor_over_the_top_at_300_°C_per_s": "7.1e+12", "log10_rate_constant_per_s": {"rev-vdW-DF2": [0.5, 2.7, 4.3], "r²SCAN+rVV10": [0.0, 2.3, 3.9], "optB88-vdW": [-0.3, 2.0, 3.7], "RPBE": [-1.4, 1.2, 3.0], "range": [1.9, 1.5, 1.3], "range_without_RPBE": [0.8, 0.7, 0.6]}}, "from_the_gas": {"about": "Of an ideal gas that is trapped at every collision, and then either leaves or takes this step, on 15 sites a nm². It assumes a free way to where the path begins, which may be a ready hole in the layer, so the real chance may be orders of magnitude lower.", "collisions_per_site_and_s_at_10_Pa": [3800.0, 3400.0, 3200.0], "log10_chance_per_collision_if_the_way_in_is_free": {"rev-vdW-DF2": [0.0, 0.0, 0.0], "r²SCAN+rVV10": [0.0, 0.0, 0.0], "optB88-vdW": [0.0, 0.0, 0.0], "RPBE": [-17.9, -15.7, -14.1], "range": [17.9, 15.7, 14.1], "range_without_RPBE": [0.0, 0.0, 0.0]}}}, "in_rev-vdW-DF2": {"apart": {"Ir(hfac)(CO)2*": "Ir to 5 Ir; C to 1 Ir (×3); O to 1 Ir", "H*": "H to 2 Ir"}, "along_the_path": {"before": {"eV_against_the_top_on_the_structures_mesh": -0.64, "parting_C8–H9_Å": 1.1, "bonded": "Ir to 5 Ir; C to 1 Ir (×2); C to 2 Ir"}, "top": {"eV_against_the_top_on_the_structures_mesh": 0.0, "parting_C8–H9_Å": 1.51, "bonded": "Ir to 5 Ir; C to 1 Ir (×2); O to 1 Ir; C to 2 Ir; H to 1 Ir"}, "after": {"eV_against_the_top_on_the_structures_mesh": -0.46, "parting_C8–H9_Å": 2.41, "bonded": "Ir to 5 Ir; C to 1 Ir (×2); O to 1 Ir; C to 2 Ir; H to 1 Ir"}}, "at_the_top": {"bonds_to_the_slab_Å": {"Ir1–Ir(s)": [2.64, 2.71, 2.74, 2.78, 2.95], "C2–Ir(s)": [2.04], "O6–Ir(s)": [2.34], "C8–Ir(s)": [2.1, 2.12], "H9–Ir(s)": [1.67], "C10–Ir(s)": [2.14]}, "own_bonds_Å": {"Ir1–C2": 2.06, "C2–O3": 1.18, "Ir1–C4": 1.86, "C4–O5": 1.15, "O6–C7": 1.24, "C7–C8": 1.49, "C8–C10": 1.49, "Ir1–O11": 2.13, "C10–O11": 1.34, "C10–C12": 1.53, "C12–F13": 1.35, "C12–F14": 1.36, "C12–F15": 1.35, "C7–C16": 1.57, "C16–F17": 1.35, "C16–F18": 1.34, "C16–F19": 1.35}, "bader_charge_e": -0.55, "bader_charges_e": {"Ir1": 0.55, "C2": 0.85, "O3": -1.06, "C4": 1.02, "O5": -1.08, "O6": -1.07, "C7": 0.95, "C8": -0.23, "C10": 0.6, "O11": -0.97, "C12": 1.77, "F13": -0.63, "F14": -0.64, "F15": -0.61, "C16": 1.79, "F17": -0.62, "F18": -0.61, "F19": -0.63}, "work_function_eV": {"the_layer_alone": 5.71, "with_it": 6.0}, "wavenumbers_cm-1": "905i 31 35 44 54 63 65 67 78 81 97 113 122 126 136 162 209 215 218 236 245 278 319 370 391 393 413 428 455 466 479 493 501 509 520 565 600 609 662 677 707 732 781 787 993 1072 1083 1094 1106 1134 1141 1177 1244 1528 1816 1910 2019", "to_the_nearest_spectators_Å": ["H9–H(l) 2.16", "O3–H(l) 2.99", "Ir1–H(l) 3.19"], "structure_Å": "Ir1 0.00 0.00 0.96; C2 1.77 0.94 1.44; O3 2.27 1.33 2.42; C4 0.57 -1.42 2.01; O5 0.92 -2.30 2.67; O6 0.43 3.44 1.31; C7 -0.70 3.42 1.80; C8 -1.93 2.66 1.44; H9 -3.22 3.43 1.67; C10 -2.18 1.39 2.17; O11 -1.07 0.79 2.62; C12 -3.40 1.12 3.05; F13 -3.70 -0.20 3.06; F14 -4.50 1.80 2.64; F15 -3.14 1.48 4.33; C16 -0.83 4.32 3.07; F17 -0.60 5.61 2.73; F18 0.10 3.95 3.97; F19 -2.04 4.24 3.66; Ir(s) -0.25 1.63 -1.48; Ir(s) 0.30 -1.07 -1.43; Ir(s) 2.16 0.75 -0.56; Ir(s) -2.37 1.13 0.06; Ir(s) -2.02 -1.53 -0.02; Ir(s) 1.59 3.43 -0.72; Ir(s) -3.00 3.91 0.09; H(l) -2.72 5.42 1.00; H(l) 4.91 1.28 1.02; H(l) -1.45 -2.84 1.12"}}, "doubts": ["Some of these results are doubtful; see the notes after them."], "notes_on_the_results": {"doubts": ["In rev-vdW-DF2 1 of 4 starts of Ir(hfac)(CO)2* on the clean face didn't stay as they were. The lowest of those became Ir(hfac)(CO)* + CO*, 0.40 eV below the given state, which may be short-lived."]}, "run_times": ["a search for a fragment's layers with the learned potential PET-MAD (163 atoms): 3,599 s on 16 vCPUs (AMD EPYC).", "anneals by molecular dynamics, and relaxations with a learned potential, and not DFT (130 atoms): 64 s on one shared H100.", "relaxations with a learned potential, and not DFT (130 atoms): 1 s on one shared H100.", "rev-vdW-DF2 relaxation of a slab in our DFT code, 4 runs (130 atoms): 131 to 173 s each on 16 vCPUs (AMD EPYC).", "rev-vdW-DF2 single point on a slab in our DFT code, with a search for lower electronic states, 4 runs (130 to 149 atoms): 121 to 466 s each on 16 vCPUs (AMD EPYC).", "a search for a fragment's poses with the learned potential PET-MAD (139 atoms): 3,022 s on 16 vCPUs (AMD EPYC).", "a search for a step's saddles with the learned potential PET-MAD, 2 runs (139 to 149 atoms): 2,168 to 2,935 s each on 16 vCPUs (AMD EPYC).", "a search for a fragment's poses among spectators with the learned potential PET-MAD (149 atoms): 2,252 s on 16 vCPUs (AMD EPYC).", "rev-vdW-DF2 search for a saddle and its ends in our DFT code, with the learned potential PET-MAD choosing the steps (149 atoms): 4,639 s on 16 vCPUs (Intel Xeon).", "r²SCAN+rVV10 single point on a slab in our DFT code, with a search for lower electronic states, 2 runs (130 to 149 atoms): 438 to 549 s each on 16 vCPUs (Intel Xeon).", "optB88-vdW single point on a slab in our DFT code, with a search for lower electronic states, 2 runs (130 to 149 atoms): 171 to 380 s each on 16 vCPUs (Intel Xeon).", "RPBE single point on a slab in our DFT code, with a search for lower electronic states, 2 runs (130 to 149 atoms): 70 to 78 s each on 16 vCPUs (AMD EPYC).", "rev-vdW-DF2 force constants of an adsorbate by finite differences in our DFT code, 4 runs (149 atoms): 1,233 to 1,559 s each on 16 vCPUs (AMD EPYC, Intel Xeon)."]}